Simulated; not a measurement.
{"series": "A molecule breaks one of a surface atom's bonds (the etchant: HCl; the proton's relay: H₂O; the surface: α-cristobalite SiO₂(101) with 4.9 single silanols per nm²; the site: 1; the atom's end groups at first: Cl; the kind of bond: one to the solid; the earlier steps' gas: HCl)", "what_changes": "the number of earlier steps on that atom", "about": "These values are gathered from the members' own records, and the series may have further members that aren't given here. A pair of members is compared in the methods that have both. The methods disagree on it if two put it in opposite orders, each by more than any stated margin, and it's otherwise too close to tell if one is within that margin. Signs are counted likewise. A percentage is null where the mean size is within the margin. Agreement between methods doesn't show that they're right.", "quantities": [{"quantity": "the adsorption energy, in eV", "methods_and_checks": ["Plane-wave PAW DFT on slabs in VASP 6.6.1, with no zero-point terms. A learned potential proposed the structures, r²SCAN+rVV10 converged them, and any other method is a single point on those. Where 17 saddles from the same search were set against experiments, mostly for small molecules on silicon and metals, r²SCAN+rVV10's energy from the gas was off by 0.38 eV on average (70% of their mean size), and too low in 16. Against seven measured activation energies of eliminations from silanes, halodisilanes and germanes in the gas, r²SCAN+rVV10 with zero-point terms was off by 0.18 eV on average (8%), and missed our mark on the changes between like reactions (0.28 eV off, or about 100% of their mean size). On those molecules ωB97M-V (7%) and CCSD(T) (5%) met our marks. The highest step of one atom's removal didn't predict the measured activation energies of eight whole etches of Si and SiO₂, and missed our mark. Three of those, all by halogens or their atoms, had a stage for which no path to a stable product was found, and the other five were off by 0.8 eV on average (about 80%). These checks, and any counts of repeated searches, are from calculations in our DFT code, another code. The quickest 26 of 28 steps that were searched afresh in both codes had the same sort of outcome, though in one a search found only a part of the path. Their r²SCAN+rVV10 barriers and other energies differed by a mean 0.018 eV (under 2%), and by at most 0.05 eV but for two reaction energies (0.13 and 0.28 eV), whose searches probably found different products. The other 2 weren't compared. RPBE has no dispersion term, so can put a state that dispersion binds, as it does a large adsorbed molecule, far too high. The methods' agreement is therefore also counted without it. A value “on a cluster” is a hybrid's on the slab, corrected to the named method on a cluster that is cut from it, and so isn't independent of that hybrid's."], "members": [{"member": "0, (*O)₃SiCl, bond to *O (a back bond)", "note": "Its own record lists a doubt. In its adsorbed complex a proton is shared or has passed to a base.", "r²SCAN+rVV10": -1.4, "CCSD(T) on a cluster": -1.1, "HSE06-D3(BJ)": -1.34, "rev-vdW-DF2": -1.29, "RPBE": -0.44, "ωB97M-V on a cluster": -1.27}, {"member": "2, (*O)SiCl₃, bond to *O (a back bond)", "note": "Its own record lists a doubt. Its path starts with one bond already parted, for which no saddle was located. In its adsorbed complex a proton is shared or has passed to a base. Its path starts after some of the surface's atoms have changed their bonds, whose barrier wasn't calculated.", "r²SCAN+rVV10": -1.42, "HSE06-D3(BJ)": -1.32, "rev-vdW-DF2": -1.3, "RPBE": -0.31, "ωB97M-V on a cluster": -1.17}], "agreement": {"margin": 0.03, "all methods but CCSD(T) on a cluster and RPBE and ωB97M-V on a cluster": {"on_each_member's_sign": {"agree": 2, "disagree": 0}, "on_each_pair's_order": {"agree": 0, "disagree": 0, "too_close_to_tell": 1}}, "all methods": {"on_each_member's_sign": {"agree": 2, "disagree": 0}, "on_each_pair's_order": {"agree": 0, "disagree": 0, "too_close_to_tell": 1}}, "HSE06-D3(BJ) against r²SCAN+rVV10": {"on_each_member's_sign": {"agree": 2, "disagree": 0}, "on_each_pair's_order": {"agree": 0, "disagree": 0, "too_close_to_tell": 1}, "mean_difference": 0.08, "mean_absolute_difference_as_percent_of_the_mean_size": 5.7, "mean_absolute_difference_in_changes_between_members_as_percent_of_their_mean_size": null}, "rev-vdW-DF2 against r²SCAN+rVV10": {"on_each_member's_sign": {"agree": 2, "disagree": 0}, "on_each_pair's_order": {"agree": 0, "disagree": 0, "too_close_to_tell": 1}, "mean_difference": 0.115, "mean_absolute_difference_as_percent_of_the_mean_size": 8.2, "mean_absolute_difference_in_changes_between_members_as_percent_of_their_mean_size": null}, "RPBE against r²SCAN+rVV10": {"on_each_member's_sign": {"agree": 2, "disagree": 0}, "on_each_pair's_order": {"agree": 0, "disagree": 0, "too_close_to_tell": 1}, "mean_difference": 1.03, "mean_absolute_difference_as_percent_of_the_mean_size": 73.4, "mean_absolute_difference_in_changes_between_members_as_percent_of_their_mean_size": null}, "ωB97M-V on a cluster against r²SCAN+rVV10": {"on_each_member's_sign": {"agree": 2, "disagree": 0}, "on_each_pair's_order": {"agree": 0, "disagree": 0, "too_close_to_tell": 1}, "mean_difference": 0.19, "mean_absolute_difference_as_percent_of_the_mean_size": 13.5, "mean_absolute_difference_in_changes_between_members_as_percent_of_their_mean_size": null}}}, {"quantity": "the reaction energy, in eV", "methods_and_checks": ["Plane-wave PAW DFT on slabs in VASP 6.6.1, with no zero-point terms. A learned potential proposed the structures, r²SCAN+rVV10 converged them, and any other method is a single point on those. Where 17 saddles from the same search were set against experiments, mostly for small molecules on silicon and metals, r²SCAN+rVV10's energy from the gas was off by 0.38 eV on average (70% of their mean size), and too low in 16. Against seven measured activation energies of eliminations from silanes, halodisilanes and germanes in the gas, r²SCAN+rVV10 with zero-point terms was off by 0.18 eV on average (8%), and missed our mark on the changes between like reactions (0.28 eV off, or about 100% of their mean size). On those molecules ωB97M-V (7%) and CCSD(T) (5%) met our marks. The highest step of one atom's removal didn't predict the measured activation energies of eight whole etches of Si and SiO₂, and missed our mark. Three of those, all by halogens or their atoms, had a stage for which no path to a stable product was found, and the other five were off by 0.8 eV on average (about 80%). These checks, and any counts of repeated searches, are from calculations in our DFT code, another code. The quickest 26 of 28 steps that were searched afresh in both codes had the same sort of outcome, though in one a search found only a part of the path. Their r²SCAN+rVV10 barriers and other energies differed by a mean 0.018 eV (under 2%), and by at most 0.05 eV but for two reaction energies (0.13 and 0.28 eV), whose searches probably found different products. The other 2 weren't compared. RPBE has no dispersion term, so can put a state that dispersion binds, as it does a large adsorbed molecule, far too high. The methods' agreement is therefore also counted without it. A value “on a cluster” is a hybrid's on the slab, corrected to the named method on a cluster that is cut from it, and so isn't independent of that hybrid's."], "members": [{"member": "0, (*O)₃SiCl, bond to *O (a back bond)", "note": "Its own record lists a doubt. In its adsorbed complex a proton is shared or has passed to a base. It's to the lowest product found, which is at another bond or site than the path. The path's own is +0.91 eV in r²SCAN+rVV10.", "r²SCAN+rVV10": 0.08, "HSE06-D3(BJ)": 0.11, "rev-vdW-DF2": 0.11, "RPBE": 0.56}, {"member": "1, (*O)₂SiCl₂, bond to *O (a back bond)", "note": "Its own record lists a doubt. It's to the lowest product found, which is at another bond or site than the path. The path's own is +0.60 eV in r²SCAN+rVV10.", "r²SCAN+rVV10": -0.01, "HSE06-D3(BJ)": -0.02, "rev-vdW-DF2": -0.03, "RPBE": 0.19}, {"member": "2, (*O)SiCl₃, bond to *O (a back bond)", "note": "Its own record lists a doubt. In its adsorbed complex a proton is shared or has passed to a base. Its path starts after some of the surface's atoms have changed their bonds, whose barrier wasn't calculated. It's to the lowest product found. The path's own is +0.54 eV in r²SCAN+rVV10.", "r²SCAN+rVV10": 0.45, "HSE06-D3(BJ)": 0.52, "rev-vdW-DF2": 0.4, "RPBE": -0.27}], "agreement": {"margin": 0.03, "all methods but RPBE": {"on_each_member's_sign": {"agree": 2, "disagree": 0, "too_close_to_tell": 1}, "on_each_pair's_order": {"agree": 3, "disagree": 0}}, "all methods": {"on_each_member's_sign": {"agree": 1, "disagree": 1, "too_close_to_tell": 1}, "on_each_pair's_order": {"agree": 1, "disagree": 2}}, "HSE06-D3(BJ) against r²SCAN+rVV10": {"on_each_member's_sign": {"agree": 2, "disagree": 0, "too_close_to_tell": 1}, "on_each_pair's_order": {"agree": 3, "disagree": 0}, "mean_difference": 0.03, "mean_absolute_difference_as_percent_of_the_mean_size": 20.4, "mean_absolute_difference_in_changes_between_members_as_percent_of_their_mean_size": 17.4}, "rev-vdW-DF2 against r²SCAN+rVV10": {"on_each_member's_sign": {"agree": 2, "disagree": 0, "too_close_to_tell": 1}, "on_each_pair's_order": {"agree": 3, "disagree": 0}, "mean_difference": -0.0133, "mean_absolute_difference_as_percent_of_the_mean_size": 18.5, "mean_absolute_difference_in_changes_between_members_as_percent_of_their_mean_size": 17.4}, "RPBE against r²SCAN+rVV10": {"on_each_member's_sign": {"agree": 1, "disagree": 1, "too_close_to_tell": 1}, "on_each_pair's_order": {"agree": 1, "disagree": 2}, "mean_difference": -0.0133, "mean_absolute_difference_as_percent_of_the_mean_size": 259.3, "mean_absolute_difference_in_changes_between_members_as_percent_of_their_mean_size": 260.9}}}]}